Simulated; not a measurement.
{"formula": "CsZnCl3", "space_group": "C2/m", "property": "relaxed structure and formation energy", "method": {"name": "r²SCAN+rVV10", "program": "dft"}, "notes": ["A learned potential took the relaxation's first steps, and DFT finished it. No distortion of lower symmetry was looked for, except any that an order of spins or orbitals brings, so the crystal may be unstable against one.", "The hull is built from a list of measured and predicted phases of these elements, in the same method. Most of those were relaxed by a learned potential and then loosely by DFT, which in a few left the potential's cell as it was.", "A label such as Cl1 counts that element's sites, in the structure's order.", "The formation energy is relative to bcc Cs, hcp Zn and Cl₂ molecules.", "The gap of a halide in r²SCAN+rVV10 is typically 25 to 35% too narrow, by our tests."], "structure": {"cell": {"a": 11.266, "b": 9.698, "c": 5.467, "beta": 90.75}, "sites": [["Cs", "4i", 0.1802, 0, 0.271], ["Zn", "4g", 0, 0.3365, 0], ["Cl", "4i", 0.3927, 0, 0.777], ["Cl", "8j", 0.1167, 0.2121, 0.7634]], "relaxed_in": "r²SCAN+rVV10", "before_relaxation": {"source": "a calculated one from the Open Quantum Materials Database", "space_group": "C2/m", "cell": {"a": 12.208, "b": 9.882, "c": 5.479, "beta": 90.2}, "sites": [["Cs", "4i", 0.1924, 0, 0.2756], ["Zn", "4g", 0, 0.3355, 0], ["Cl", "4i", 0.3996, 0, 0.7813], ["Cl", "8j", 0.116, 0.2135, 0.7736]]}}, "values": {"formation_energy_eV_per_atom": -1.856, "energy_above_hull_meV_per_atom": 12, "cohesive_energy_eV_per_atom": 3.13, "band_gap_eV": 5.16, "gap_is_direct": true, "least_direct_gap_eV": 5.16, "density_g_per_cm3": 3.39, "volume_Å3_per_atom": 29.86, "magnetic_order": "none", "dimensions_of_bonding": 3, "is_polar": false, "nearest_neighbours_Å": {"Zn–Cl": 2.21, "Cs–Cl": 3.47}, "neighbours": {"Cs": "10 Cl at 3.47 to 3.93 Å", "Zn": "4 Cl (2 at 2.21 and 2 at 2.33 Å) [ZnCl₄ tetrahedron, angles 94 to 114°]", "Cl1": "2 Zn at 2.33 Å (86° apart) and 2 Cs at 3.63 and 3.64 Å", "Cl2": "1 Zn at 2.21 Å and 4 Cs at 3.47 to 3.93 Å"}, "shortest_distances_of_other_pairs_Å": {"Zn–Zn": 3.17}, "lowest_mixture_of_other_formulas": [{"formula": "CsZn2Cl5", "space_group": "P31m", "share_of_atoms": 0.533, "formation_energy_eV_per_atom": -1.703, "structure_is_from": "our own calculations"}, {"formula": "Cs2ZnCl4", "space_group": "Pnma", "share_of_atoms": 0.467, "formation_energy_eV_per_atom": -2.043, "structure_is_from": "the Materials Project"}], "energy_above_that_mixture_meV_per_atom": 6}, "notes_on_the_results": {"notes": ["Through its 4 Cl, Zn shares an edge with 1 Zn. That count leaves out Cs.", "The crystal lies 12 meV per atom above another structure of this formula, one from our own calculations in space group Pnma. That structure has a formation energy of −1.867 eV per atom and 28.5 Å³ per atom, and is listed with 20 atoms in its primitive cell. On its own mesh of k-points, that structure's gap is 5.0 eV in r²SCAN+rVV10.", "No moments survive from a start with parallel spins.", "The band gap is direct, at Γ."], "on_the_method": {"known_error": "On compounds with a large volume per atom in our tests, it missed measured formation enthalpies by 0.06 eV per atom and volumes by 1.7% on average. Its competing phases and elements may have used any of our builds. Put on one zero, their energies agreed within 0.13 meV per atom in nine of ten, but about one magnetic run in fifty ended in another state."}}, "run_times": {"relaxation_and_ground_state": ["The learned potential PET-MAD, first guess at the structure, which DFT may not use (10 atoms): 21 s on 4 vCPUs (AMD EPYC).", "r²SCAN+rVV10 single point, 2 runs (10 atoms): 10 s (30 k-points, spin-polarised) and 18 s (128 k-points) on 4 vCPUs.", "r²SCAN+rVV10 relaxation (10 atoms, 30 k-points, 6 steps): 10 s on 4 vCPUs (AMD EPYC 9R45).", "r²SCAN+rVV10 single point with band energies (10 atoms, 30 k-points, bands at 90 k-points): 20 s on 4 vCPUs (Intel Xeon 6975P-C).", "r²SCAN+rVV10 single point with band energies (10 atoms, 30 k-points, bands at 5 k-points): 4 s on 16 vCPUs (AMD EPYC).", "Together these used 6.3 vCPU-minutes."]}}